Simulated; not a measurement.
{"formula": "Rb2MgMnBr6", "space_group": "R-3m", "property": "magnetic ground state among collinear orders", "method": {"name": "r²SCAN+U+rVV10 (U = 1.7 eV on Mn)", "program": "dft", "known_error": "On oxides and halides with a U in our tests, it told rightly whether a magnet has a net moment or is an antiferromagnet in 158 of 184, missed measured ordered moments by 0.3 μB on average, and gave an order to 10 of 11 that really have none. Its competing phases and elements may have used any of our builds. Put on one zero, their energies agreed within 0.13 meV per atom in nine of ten, but about one magnetic run in fifty ended in another state."}, "notes": ["The moments are spins alone, and a site's is that within a sphere whose radius is about 0.4 of its atom's shortest bond.", "A label such as Mn1 counts that element's sites, in the structure's order.", "In our tests on five chlorides and bromides, the gap in r²SCAN with a U was up to 1.5 eV too narrow."], "caution": "Some of these results are doubtful; see the notes after them.", "values": {"magnetic_order": "antiferromagnetic", "kind_of_order_is_decided_in_this_method": true, "net_moment_μB_per_formula_unit": 0.0, "site_moments_μB": {"Mn1": [4.53, -4.53], "Mn2": [4.53, -4.53]}, "list_of_orders": [{"order": "the ground state's order (spins opposed in 2/3 of the Mn1–Mn1 pairs at 7.47 Å, 2/3 of the Mn2–Mn2 pairs at 7.47 Å and 2/3 of the Mn1–Mn2 pairs at 7.62 Å)", "energy_meV_per_magnetic_atom": -2.2}, {"order": "spins opposed in 2/3 of the Mn1–Mn1 pairs at 7.47 Å, 2/3 of the Mn2–Mn2 pairs at 7.47 Å and half of the Mn1–Mn2 pairs at 7.62 Å", "energy_meV_per_magnetic_atom": -2.1}, {"order": "spins opposed in 2/3 of the Mn1–Mn1 pairs at 7.47 Å, 2/3 of the Mn2–Mn2 pairs at 7.47 Å and 1/3 of the Mn1–Mn2 pairs at 7.62 Å", "energy_meV_per_magnetic_atom": -1.9}, {"order": "parallel spins", "energy_meV_per_magnetic_atom": 0}]}, "structure": {"cell": {"a": 7.471, "c": 37.694}, "sites": [["Rb", "6c", 0, 0, 0.1238], ["Rb", "6c", 0, 0, 0.2925], ["Mg", "6c", 0, 0, 0.4147], ["Mn", "3a", 0, 0, 0], ["Mn", "3b", 0, 0, 0.5], ["Br", "18h", 0.1649, 0.8351, 0.4571], ["Br", "18h", 0.1668, 0.8332, 0.0411]], "relaxed_in": "r²SCAN+U+rVV10 (U = 1.7 eV on Mn)", "starting_structure": "a calculated one from the Alexandria database"}, "ground_state": {"method": "r²SCAN+U+rVV10", "program": "dft", "energy_above_hull_meV_per_atom": 14}, "notes_on_the_results": {"notes": ["By their coarse meshes of k-points, the list's energies can be several meV off.", "Spins are opposed in 2/3 of the Mn1–Mn1 pairs at 7.47 Å and in 2/3 of the Mn2–Mn2 pairs at 7.47 Å. The spins form alternating (110) layers, 3.7 Å apart. With its spins parallel, the net moment is 5.00 μB per formula unit, which counts the spin outside the spheres too.", "This is the lowest state found from seven collinear starts. The list's distances and energies, per Mn, are from rougher runs with fewer k-points, on the structure relaxed from parallel spins. With the full k-points, and relaxed only where that promised a gain, this state lies 2.2 meV per Mn below parallel spins. Relaxing this order promised next to no gain, so its structure is the one to which the parallel start relaxed. The list leaves out further states, from −1.5 up."]}}